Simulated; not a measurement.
{"film": "amorphous In–Ga–Zn oxide (In:Ga:Zn = 4:2:3)", "defect": "one added H", "method": "Plane-wave PAW DFT in VASP 6.6.1, with the potentials In_d, Ga_d_GW, Zn, O and H, at 450 eV, in a periodic amorphous cell of about 72 metal atoms, made self-consistent at the one k-point (¼, ¼, ¼). Each run begins with a rough one in PBEsol, which in a charged cell gives a BRMIX warning, as it starts from neutral atoms. Every run is a single point at a structure that r²SCAN relaxed in our DFT code, in a cell that a learned potential had quenched. A defect's structure is a minimum from a search about one site. It needn't be the lowest there, nor its charge the stable one. The cell has one defect for about 100 O, and a uniform background cancels any charge. Its O are matched to the perfect film's by the least movement, which also names any vacant site, and a distance from the defect is from the nearest of that site and its H. r²SCAN and LAK are meta-GGAs, and HSE06 is a screened hybrid. A shift is a core electron's binding energy, as XPS sees it, less its element's mean in the perfect cell. An initial-state shift has no hole, and is that of the depth of r²SCAN's 1s level, for the metals too. A shift with the hole comes from the cost in total energy of taking an electron from one atom's O 1s, In 3d, Ga 2p or Zn 2p shell and out of the cell, while the valence electrons relax, without spin, and the atoms and the other core electrons are held. That cost less the 1s level's depth is set against its mean over eight O, or two atoms of that metal, drawn at random from the perfect cell, and the difference is added to the initial-state shift. A defect's cell is aligned with the perfect one on the levels of the half of the atoms that lie furthest from the defect. The atoms described are any hydroxyl's O, the nearest metal to any H on metal and, where electrons are trapped, the nearby metal or pair of metals whose spheres gain most s electrons in r²SCAN. Beside an H, those must also match the metals that hold the electrons in our DFT code. If that leaves no O or no metal, the most changed one is added, which is that within 4 Å whose 1s level the defect moves most, up or down. In, Ga and Zn count as bonded to O within 2.65, 2.35 and 2.5 Å, and to H within 2.45, 2.2 and 2.25, and H to O within 1.3.", "film's_making": "The film is modelled by 6 cubic, periodic and stoichiometric cells of 168 atoms, with no surface and no hydrogen of their own. A learned potential cooled each from a melt, at 10 K/ps from 1,900 to 700 K, at no pressure. 2 more of this film's cells were dropped for beginning to crystallise. r²SCAN relaxed the cells to zero pressure, though a cube keeps a shear stress of about 1 GPa, and aged them: it put a vacancy (neutral, and +2) or a proton at each O, or a hydride beside each metal atom, relaxed, undid that and relaxed again, and kept any form that was over 0.04 eV lower with no O–O or metal–metal bond. A wider search can still find lower ones. A sputtered or ALD film isn't made so, and its structure may differ.", "known_errors": "An initial-state shift can have the wrong sign beside a defect: in our first 450 or so defects, r²SCAN's hole added 0.4 to 1.0 eV at a hydroxyl, and took 0.3 to 1.0 eV from a metal with trapped electrons, 0.2 ± 0.1 from a hydride's metal and 0.1 ± 0.2 from an O beside a vacancy. Beside a charged defect that was alone, with no free carriers, the shifts would be roughly 0.2 eV higher for each positive charge and lower for each negative one, which can be 100% of them, and that isn't added. The few drawn atoms leave the zero of the shifts with a hole unsure by about 0.04 eV, or 8% of a shift of 0.5 eV. In five defects' cells, a cutoff of 600 eV or four k-points moved r²SCAN's shifts by at most 0.01 eV, or 2% of their mean size. Between gases, such shifts were within about 5% of those of PySCF with all electrons, though each metal had only two or three gases. No larger cell was tried, and no second code has repeated a film.", "lab_check": "Against hydroxyls' measured O 1s shifts in eight crystalline hydroxides and oxyhydroxides, r²SCAN's were 14% (0.16 eV) off on average, mostly too small, which passes our bar of 25%. LAK's and HSE06's were 12% off. In amorphous InGaZnO₄, ZnGa₂O₄ and ZnAl₂O₄, seven separations of O 1s from a metal's line, less the same in that metal's own oxide, were 92% (0.23 eV) off in r²SCAN, which misses that bar, though the sources themselves scatter by 0.1 to 0.3 eV. The shifts of metal–metal bonds in GaSe and InSe had the right sign and were 33% too small, but are too few for a test. No shift at a vacancy or a hydride was checked.", "series": "XPS shifts: added H atoms in amorphous In–Ga–Zn oxide (In:Ga:Zn = 4:2:3)", "cell": {"name": "cell 2, site 113", "atoms_with_no_defect": "In32 Ga16 Zn24 O96", "side_Å": 12.93, "film's_density_g/cm³": 6.04}, "charge": "+1", "hydrogen_is": "a hydroxyl", "atoms_within_4_Å_of_the_defect_or_described_below,_by_their_numbers_in_this_cell,_xyz_in_Å": "H 168: 0.00 0.00 0.00; O 109: -0.09 0.91 -0.40; O 87: 0.15 -1.69 0.67; O 113: -1.94 -1.14 -1.15; In 27: 1.77 1.82 0.42; In 14: -2.37 0.82 -0.79; O 136: 1.31 0.80 2.17; In 16: 0.65 0.74 -2.52; O 121: 1.45 -1.26 -1.96; Ga 44: 0.80 -2.54 -0.84; In 9: 1.71 -1.26 2.09; In 15: -1.96 -2.28 0.62; O 149: 2.49 1.29 -1.51; O 155: 3.16 -0.99 0.56; O 112: -1.46 1.76 -2.56; O 95: -3.03 1.52 0.99; Zn 48: -1.83 2.84 1.62; O 94: -0.51 -3.43 -1.80; In 26: 3.47 -0.81 -1.71; In 3: -1.56 -1.96 -3.07", "atoms": [{"line": "O 1s of atom 109", "is": "a hydroxyl's O", "neighbours_(and_how_many_O_each_metal_has)": "In at 2.23 Å (5 O), In at 2.26 Å (6 O), In at 2.31 Å (5 O); H at 0.995 Å", "from_the_defect_Å": 1.0, "in_the_perfect_film": "In at 2.08 Å (5 O), In at 2.11 Å (6 O), In at 2.15 Å (5 O)", "moved_from_there_Å": 0.45, "initial-state_shift_in_r²SCAN_eV": 0.96, "of_which_the_change_from_the_perfect_film_eV": 1.55, "shift_with_the_hole_eV": {"r²SCAN": 1.43, "LAK": 1.57, "HSE06": 1.46}}, {"line": "In 3d of atom 16", "is": "the most changed metal within 4 Å", "neighbours": "O at 2.07, 2.17, 2.18, 2.23, 2.26 and 2.35 Å; nearest metal Zn at 3.17 Å", "from_the_defect_Å": 2.71, "in_the_perfect_film": "O at 2.08, 2.11, 2.20, 2.21, 2.25 and 2.40 Å; nearest metal Zn at 3.20 Å", "moved_from_there_Å": 0.05, "initial-state_shift_in_r²SCAN_eV": 0.25, "of_which_the_change_from_the_perfect_film_eV": 0.41, "shift_with_the_hole_eV": {"r²SCAN": 0.26, "LAK": 0.27, "HSE06": 0.28}}], "other_atoms_within_4_Å": {"columns": "the atom (and its neighbours), its distance from the defect in Å, its initial-state shift in r²SCAN, and the change in that from the perfect film, in eV", "rows": ["O 87 (In2Ga) 1.83 0.03 0.40", "O 113 (In3) 2.53 -0.16 0.12", "In 27 (5 O) 2.58 0.31 0.40", "In 14 (5 O) 2.63 0.01 0.33", "O 136 (In3) 2.65 -0.18 0.15", "O 121 (In2GaZn) 2.75 0.03 0.15", "Ga 44 (4 O) 2.79 -0.34 0.19", "In 9 (5 O) 2.98 0.05 0.16", "In 15 (5 O) 3.08 0.13 0.13", "O 149 (In4) 3.19 -0.18 0.26", "O 155 (In3Zn) 3.36 -0.19 0.08", "O 112 (In3Ga) 3.44 0.84 0.48", "O 95 (InZn2) 3.53 0.00 0.19", "Zn 48 (4 O) 3.75 0.30 0.06", "O 94 (InGa2) 3.90 0.01 0.11", "In 26 (6 O) 3.95 -0.43 0.11", "In 3 (6 O) 3.96 -0.05 0.04"]}, "initial-state_shifts_in_r²SCAN_of_the_cell's_95_O_other_than_a_hydroxyl's": {"mean_change_from_the_perfect_film_of_the_9_within_4_Å_eV": 0.22, "greatest_eV": {"here": 0.84, "at_the_same_sites_in_the_perfect_film": 0.83}, "number_over_+0.8_eV": {"here": 2, "at_the_same_sites_in_the_perfect_film": 1}}, "rough_addition_to_the_shifts_beside_the_defect_if_it_were_alone,_with_no_background_or_free_carriers,_as_a_point_charge_in_the_film's_calculated_static_permittivity_eV": 0.2, "mean_seconds_for_one_hole_on_16_vCPUs,_with_the_last_two_starting_from_r²SCAN's_orbitals": {"the start in PBEsol": 230, "r²SCAN": 368, "LAK": 504, "HSE06": 2280}, "run_times": ["r²SCAN ground state, with core levels and field gradients, in VASP, 2 runs (168 to 169 atoms): 508 to 642 s each on 16 vCPUs (Intel Xeon).", "single points with a core hole in r²SCAN, then LAK, then HSE06, in VASP, 2 runs (169 atoms): 2,562 to 4,205 s each on 16 vCPUs (Intel Xeon).", "LAK ground state, with core levels and field gradients, in VASP (169 atoms): 1,197 s on 16 vCPUs (AMD EPYC).", "HSE06 ground state, with core levels and field gradients, in VASP (169 atoms): 2,646 s on 16 vCPUs (AMD EPYC)."]}